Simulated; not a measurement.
{"property": "capture of carriers at a defect's level", "host": "4H-SiC", "formula": "SiC", "space_group": "P6_3mc", "defect": "an interstitial B", "symbol": "B_i", "level": "(+1/0)", "method": "Every value is calculated by DFT, and not measured, in our plane-wave PAW DFT code. Each is under its method's name: the screened hybrid HSE06; DD-r²SCAN, which is r²SCAN with a share of 1/ε∞ = 0.151 of unscreened exact exchange; the middle-range hybrid HISS; or plain r²SCAN, whose gap is too narrow. The cell has 160 sites, on r²SCAN's lattice, with a shifted 2×2×2 k-mesh and smooth cutoffs centred on 390 eV (HSE06, DD-r²SCAN, HISS and r²SCAN). Each charge's start came from a search of many sites, shapes and spins in r²SCAN and HSE06. HSE06 relaxed those starts. To find two states that a downhill path joins, one charge's structure is then given the other charge and relaxed. Each method relaxed both states at those spins, and followed each along the line through the minima, with closed shells kept unpolarised. Lower electronic states were searched for at both minima's structures, and not at the other points. The points take a looser SCF tolerance than the default, which moved a test's energy by under 0.2 meV. Where the carrier leaves its orbital on the defect, the difference of the two curves is extended as a straight line. Levels have Kumagai and Oba's correction (Phys. Rev. B 89, 195205), and count from that method's own band edges. The ions beyond the cell are added, as a second vibration that a point charge displaces, to the relaxation energies, Huang–Rhys factors, light, barriers and cross-sections. Cross-sections follow Alkauskas, Yan and Van de Walle (Phys. Rev. B 90, 075202), on each method's anharmonic curves. All take HSE06's electron–phonon coupling with the bands within 26 meV of the edge, uncorrected for the cell's charge, and a point charge's Sommerfeld factor at HSE06's harmonic mean mass. That analysis is by our own code. There is no spin–orbit coupling, dispersion term, vibrational entropy or narrowing of the gap by vibrations.", "lab_check": {"result": "This kind missed most of the marks that were set before it was compared with measurements. Only its levels passed. The figures are HSE06's, mostly for Si, Ge and GaN, and no gate oxide or silicon nitride was checked.", "levels": "Passed in HSE06 and DD-r²SCAN, and missed in the other two. 55 of 57 were found, and missed by 0.13 eV on average (10% of the gap), and by up to 0.67. DD-r²SCAN's missed by 0.13, HISS's by 0.18 and r²SCAN's by 0.28. Differences within a host missed by 0.14 eV, which is 90% of their mean size, though those over 0.2 eV had the right sign in 93% of pairs. The only three in oxides (Ga₂O₃ and ZnO) were all about 0.4 eV too shallow (34 to 71% of their depth). HSE06's gaps of GaN and AlN are 8% too narrow, and the other hybrids' 5 to 16% too wide. Oxides' gaps may be further off.", "relaxation_energies": "Missed. 20 were too large by 0.17 eV on average (53% of the measured mean), as an offset and not a factor, and the other hybrids' were larger still. In GaN about 0.07 eV of that comes from how the measured ones are defined. Changes within a host were good to 28%, and those over 0.1 eV had the right sign in 96% of pairs. Ten phonon energies were 37% too low, largely as they leave out the ions beyond the cell.", "light": "Missed. All 16 energies were too low, by 0.45 eV on average (17%; DD-r²SCAN's missed by 12% and HISS's by 11%) and by up to 1.3 in ZnO, though changes over 0.2 eV within a host all had the right sign. Ten widths in GaN were within 11% on average, but their order was unreliable.", "cross_sections": "Missed badly. 30 of 44 got a value. The 16 that release under three times their relaxation energy were off by a median factor of 10, and by up to 10⁵. The other 14 were off by a median factor of about 6,000, and by up to 10¹⁰ or more, nearly all too low, as were all 7 at attractive centres.", "barriers": "Missed. The cross-sections' own had a value for only 11, which missed by 0.02 eV on average, or as much as their size. Of the 16 classical barriers on the curves, 8 were under 0.1 eV, and the rest were 0.12 to 2.3 eV. So a high barrier or a small cross-section here doesn't show that the real capture is slow."}, "known_error": "A random sample, of 69 levels of 25 defects, was repeated in HSE06 in a cell about twice as large, at one k-point. In gaps over 2 eV the levels moved by 0.3% of the gap on average, the relaxation energies by 1.5% of their mean and the barriers by 5% of theirs. In narrower gaps those were 1.3%, 7% and 27%, the last mostly in a few cases. Cross-sections typically moved under twofold, but at worst by over 10⁵ (in Ge). By the later, fuller set of those repeats, about one in nine distances between the minima, and one in seven Huang–Rhys factors, moved by 10% or more. Searching 26 crossings in all coordinates changed their barriers by about 20% of their mean, and lowered 5 by over 0.1 eV. In a small cell, VASP's HSE06 repeated 172 sums of the two relaxation energies to 0.3% of their mean in the wider gaps, and to 0.5% in the narrower. In one more it ended in another electronic state, and was 55% higher. A barrier that rests on an extended curve is rough. Searching 47 defects again, with three times the random moves, found a state that was over 0.1 eV lower at 5 of their 154 stable charges (3%), all in oxides.", "definitions": "Q is the mass-weighted distance along the straight line from the higher charge's minimum (x = 0) to the lower's (x = 1). A charge's relaxation energy is its energy at the other's structure above its own minimum. Its phonon energy is from the cell's curvature along Q about that minimum, and its Huang–Rhys factor counts the phonons in its relaxation. A barrier on the curves is the least classical energy at which the two states meet, with the carrier at its band's edge. Tunnelling or a crossing off the line can make a real activation energy far lower, and a repulsive centre's field adds to it. Marcus's is (released − λ)²/4λ, for the mean relaxation energy λ, where the two are within twofold. A capture is inverted if it releases more than the final charge's relaxation energy. Light's energies are vertical ones, between the level and that band's edge. They're given where they lie in the gap and both charges keep the carrier on the defect, and don't show that it glows. A width is at half height, for a Gaussian. It takes one vibration along the line for all those in the cell, and so is narrower than they would give wherever soft and stiff ones both take part. A cross-section is for direct capture by many phonons alone, into one final structure, and is the coefficient over √(3kT/m), with the density-of-states mass. It leaves out capture through excited or hydrogen-like states, other vibrations, Auger capture and light, so a real one can be far larger. The carrier is taken to be in its band, though many oxides trap holes by themselves. A host's atom between the sites, with an empty site beside it, has sometimes just swung aside by about 1 Å, with its bonds whole. A small v is a vacancy.", "band_gap_eV": {"HSE06": 3.14, "DD-r²SCAN": 3.5, "HISS": 3.68, "r²SCAN": 2.61}, "level_above_valence_band_eV": {"HSE06": 2.04, "DD-r²SCAN": 2.13, "HISS": 2.27, "r²SCAN": 1.65}, "distance_between_the_minima_u½Å": {"HSE06": 1.21, "DD-r²SCAN": 1.12, "HISS": 1.03, "r²SCAN": 1.17}, "longest_move_of_an_atom_Å": {"HSE06": 0.25, "DD-r²SCAN": 0.22, "HISS": 0.19, "r²SCAN": 0.23}, "part_of_each_relaxation_energy_from_ions_beyond_the_cell_eV": 0.09, "states": [{"charge": 1, "net_spin_μB": 0, "structure_in_HSE06": "One B lies 0.65 Å from a 4-fold site of C, with 1 C at 1.34 Å and 2 Si at 1.90 to 1.92 Å. Of the host's other atoms, these have drawn apart: Si–C from 1.89 to 2.69 Å and Si–C from 1.89 to 2.70 Å.", "relaxation_energy_eV": {"HSE06": 0.56, "DD-r²SCAN": 0.55, "HISS": 0.55, "r²SCAN": 0.52}, "phonon_energy_meV": {"HSE06": 50, "DD-r²SCAN": 54, "HISS": 58, "r²SCAN": 51}, "Huang_Rhys_factor": {"HSE06": 10.0, "DD-r²SCAN": 9.2, "HISS": 8.6, "r²SCAN": 9.3}}, {"charge": 0, "net_spin_μB": 1, "structure_in_HSE06": "One B lies 0.59 Å from a 4-fold site of C, with 1 C at 1.39 Å and 2 Si at 1.87 to 1.90 Å. Of the host's other atoms, these have drawn apart: Si–C from 1.89 to 2.57 Å and Si–C from 1.89 to 2.88 Å.", "relaxation_energy_eV": {"HSE06": 0.44, "DD-r²SCAN": 0.44, "HISS": 0.48, "r²SCAN": 0.4}, "phonon_energy_meV": {"HSE06": 49, "DD-r²SCAN": 51, "HISS": 58, "r²SCAN": 47}, "Huang_Rhys_factor": {"HSE06": 8.0, "DD-r²SCAN": 7.6, "HISS": 7.5, "r²SCAN": 7.3}}], "electron_capture": {"reaction": "B_i(+1) + e⁻ → B_i(0)", "centre": "attractive", "energy_released_eV": {"HSE06": 1.1, "DD-r²SCAN": 1.37, "HISS": 1.41, "r²SCAN": 0.95}, "Marcus's_barrier_eV": {"HSE06": 0.18, "DD-r²SCAN": 0.39, "HISS": 0.4, "r²SCAN": 0.13}, "emitted_light_eV": {"HSE06": 0.66, "DD-r²SCAN": 0.93, "HISS": 0.93, "r²SCAN": 0.55}, "its_width_at_0_K_eV": {"HSE06": 0.35, "DD-r²SCAN": 0.37, "HISS": 0.4, "r²SCAN": 0.34}, "absorbed_light_that_frees_the_carrier_eV": {"HSE06": 1.66, "DD-r²SCAN": 1.92, "HISS": 1.96, "r²SCAN": 1.48}, "doubts_on_the_cross_section": "An attractive centre often captures much faster through its hydrogen-like states.", "direct_multiphonon_cross_section_at_300_K_cm²": {"HSE06": 5.1e-17, "DD-r²SCAN": 9.4e-19, "HISS": 2.2e-18, "r²SCAN": 1.8e-16}, "its_range_among_the_hybrids_in_decades": 1.7, "in_HSE06": {"coupling_eV_per_u½Å": 0.023, "coupling_taken_at": "B_i(0)", "Sommerfeld_factor_at_300_K": 9.5, "coefficient_at_300_K_cm³_per_s": 1e-09, "cross_section_cm²": {"150 K": 7.1e-17, "450 K": 5.5e-17}, "its_activation_energy_near_300_K_eV": 0.0}}, "hole_capture": {"reaction": "B_i(0) + h⁺ → B_i(+1)", "centre": "neutral", "energy_released_eV": {"HSE06": 2.04, "DD-r²SCAN": 2.13, "HISS": 2.27, "r²SCAN": 1.65}, "barrier_rests_on_an_extended_curve_in": "HSE06", "Marcus's_barrier_eV": {"HSE06": 1.18, "DD-r²SCAN": 1.36, "HISS": 1.52, "r²SCAN": 0.77}, "emitted_light_eV": {"HSE06": 1.48, "DD-r²SCAN": 1.58, "HISS": 1.73, "r²SCAN": 1.13}, "its_width_at_0_K_eV": {"HSE06": 0.46, "DD-r²SCAN": 0.46, "HISS": 0.47, "r²SCAN": 0.44}, "absorbed_light_that_frees_the_carrier_eV": {"HSE06": 2.48, "DD-r²SCAN": 2.57, "HISS": 2.75, "r²SCAN": 2.05}, "doubts_on_the_cross_section": "In HSE06 the capture releases over three times its relaxation energy, where one vibration gives far too little, and other routes usually take over.", "direct_multiphonon_cross_section_at_300_K_cm²": {"HSE06": 4.2e-22, "DD-r²SCAN": 7.8e-23, "HISS": 1.4e-23, "r²SCAN": 5.7e-20}, "its_range_among_the_hybrids_in_decades": 1.5, "in_HSE06": {"coupling_eV_per_u½Å": 0.012, "coupling_taken_at": "B_i(+1)", "Sommerfeld_factor_at_300_K": 1.0, "coefficient_at_300_K_cm³_per_s": 3.8e-15, "cross_section_cm²": {"150 K": 1.6e-22, "450 K": 1.8e-21}, "its_activation_energy_near_300_K_eV": 0.07}}, "agreement_between_methods": {"the_level_lies": {"in the gap's upper half": "HSE06, DD-r²SCAN, HISS and r²SCAN"}, "the_lower_barrier_on_the_curves_is": {"the electron's": "HSE06, DD-r²SCAN, HISS and r²SCAN"}, "the_electron's_capture_is": {"inverted": "HSE06, DD-r²SCAN, HISS and r²SCAN"}, "the_hole's_capture_is": {"inverted": "HSE06, DD-r²SCAN, HISS and r²SCAN"}, "range_of_λ_among_the_hybrids_as_percent_of_its_mean": 3}, "atoms_in_HSE06": {"orbital_that_takes_the_carrier": "By Löwdin's projections at x = 0.5 and one k-point, which can make like atoms differ, it has 44% on C1 (mostly p), 9% on B1 (mostly p), 8% on Si1 (mostly p) and 7% on Si2 (mostly p), and 4% on the half of the atoms that is furthest from the defect.", "bonds_and_near_distances_that_change_most_Å_from_+1_to_0": ["C3–Si5 1.888 → 1.939", "C1–B1 1.344 → 1.393", "Si2–B1 1.916 → 1.868", "Si4–C1 1.802 → 1.765", "Si3–C1 1.805 → 1.768", "Si6–C2 1.877 → 1.849"], "columns": "atom | place at x = 0, in Å from the defect's middle | move to x = 1, in Å | moments at x = 0 and 1, in μB | Bader charges likewise", "nearest_atoms": ["B1 | 0.00 0.00 0.00 | 0.05 -0.03 0.01 | 0.00 0.09 | -0.12 -0.42", "C1 | 0.96 -0.54 0.77 | -0.06 0.04 0.24 | 0.00 0.35 | -2.27 -2.46", "Si1 | -1.36 0.79 1.08 | 0.03 -0.02 -0.04 | 0.00 0.08 | 2.78 2.76", "Si2 | 0.41 -0.23 -1.86 | -0.01 0.01 0.04 | 0.00 0.06 | 2.80 2.79", "Si3 | 0.52 -2.25 1.13 | 0.01 0.03 0.03 | 0.00 0.04 | 2.89 2.90", "Si4 | 2.23 0.69 1.14 | -0.02 -0.02 0.02 | 0.00 0.04 | 2.89 2.90", "Si5 | 0.46 -0.26 3.53 | 0.02 -0.01 -0.08 | 0.00 0.04 | 2.85 2.81", "C2 | 2.03 0.66 2.98 | 0.05 0.03 0.04 | 0.00 0.02 | -2.83 -2.85", "Si6 | 3.56 -0.26 3.57 | 0.01 0.01 0.01 | 0.00 0.01 | 2.87 2.88", "C3 | 0.45 -0.26 5.42 | 0.00 0.00 -0.03 | 0.00 0.00 | -2.85 -2.83"]}, "curves_in_HSE06": {"columns": "x | Q in u½Å | the cell's energy in eV above its own minimum, of B_i(+1) | of B_i(0). Brackets mark a point that the curve leaves out, as one charge's electrons are changing their state there or before it, and a dash one that wasn't obtained.", "points": ["-2.51 | -3.03 | 2.621 | –", "-1.84 | -2.23 | 1.405 | (2.335)", "-1.19 | -1.44 | 0.591 | 1.424", "-0.56 | -0.67 | 0.132 | 0.776", "0.00 | 0.00 | 0.000 | 0.353", "0.25 | 0.30 | 0.028 | 0.207", "0.50 | 0.60 | 0.114 | 0.096", "0.75 | 0.91 | 0.261 | 0.025", "1.00 | 1.21 | 0.469 | 0.000", "1.60 | 1.93 | 1.210 | 0.157", "2.16 | 2.61 | 2.181 | 0.612", "2.73 | 3.30 | (3.405) | 1.422", "3.28 | 3.97 | (4.929) | 2.720"]}, "host_crystal": {"primitive_cell_Å": ["3.0779 0.0000 0.0000", "-1.5390 2.6655 0.0000", "0.0000 0.0000 10.0772"], "supercell_matrix": [[0, 4, 0], [2, -1, -1], [-5, -2, 0]], "nearest_image_Å": 12.3, "means_over_directions_in_r²SCAN": {"optical_permittivity": 6.64, "static_permittivity": 10.0, "mean_longitudinal_optical_phonon_meV": 121}, "masses_of_one_band_and_valley_in_HSE06": {"electron": {"density_of_states": 0.35, "harmonic_mean": 0.34}, "hole": {"density_of_states": 1.6, "harmonic_mean": 0.68}}}, "notes_on_the_results": {"notes_with_values_in_HSE06_unless_they_name_another_method": ["This B_i(+1) lies 0.96 eV above the lowest that was found at that charge, and so is metastable. The level between the two charges' lowest states is at 3.00 eV from the valence band's edge.", "B_i(0) is never the lowest charge (a negative U), by at least 0.37 eV: +1 and -1 are equal at 2.63 eV from the valence band's edge."]}, "run_times": ["HSE06 relaxation and search for lower electronic states in our DFT code, 4 runs (161 atoms): 19 to 26 s each on one H100.", "HSE06 in our DFT code: both charges' relaxations, the points of both curves, and the searches for lower electronic states (161 atoms): 212 s on one H100.", "HSE06 relaxation of the perfect supercell, and band edges in the primitive cell, in our DFT code (160 atoms): 12 s on one H200.", "HSE06 electron–phonon couplings with the band edges in our DFT code (161 atoms): 105 s on one H100.", "DD-r²SCAN in our DFT code: both charges' relaxations, the points of both curves, and the searches for lower electronic states (161 atoms): 186 s on one H100.", "DD-r²SCAN relaxation of the perfect supercell, and band edges in the primitive cell, in our DFT code (160 atoms): 15 s on one H100.", "HISS in our DFT code: both charges' relaxations, the points of both curves, and the searches for lower electronic states (161 atoms): 205 s on one H100.", "HISS relaxation of the perfect supercell, and band edges in the primitive cell, in our DFT code (160 atoms): 33 s on one H200.", "r²SCAN in our DFT code: both charges' relaxations, the points of both curves, and the searches for lower electronic states (161 atoms): 982 s on 32 vCPUs (Intel Xeon).", "r²SCAN relaxation of the perfect supercell, and band edges in the primitive cell, in our DFT code (160 atoms): 17 s on 32 vCPUs (AMD EPYC)."]}